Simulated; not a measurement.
{"formula": "LaVO4", "space_group": "P2_1/c", "property": "relaxed structure and ground state", "method": {"name": "PBEsol", "program": "dft", "in_general": "The crystal is relaxed with density functional theory in a plane-wave PAW code, using PBEsol, a GGA functional, with spin. DFT starts from a learned potential's guess (PET-MAD or PET-OMat) where that lies near the starting structure, and from the starting structure too where the guess goes far. A few collinear magnetic orders are tried wherever a moment survives, and the relaxation keeps the starting symmetry unless such an order lowers it. All this is at 0 K, for perfectly ordered crystals, without zero-point energy, spin–orbit coupling, a Hubbard U or long-range dispersion forces."}, "structure": {"cell": {"a": 6.661, "b": 7.245, "c": 8.324, "beta": 125.54}, "sites": [["La", "4e", 0.1751, 0.1565, 0.2781], ["V", "4e", 0.3137, 0.6653, 0.1989], ["O", "4e", 0.1091, 0.6553, 0.6135], ["O", "4e", 0.1805, 0.0024, 0.7551], ["O", "4e", 0.3437, 0.6054, 0.0171], ["O", "4e", 0.3888, 0.2214, 0.1179]], "relaxed_in": "PBEsol", "starting_structure": "a measured one from the Crystallography Open Database", "before_relaxation": {"space_group": "P2_1/c", "cell": {"a": 6.725, "b": 7.283, "c": 8.399, "beta": 125.8}, "sites": [["La", "4e", 0.1726, 0.1572, 0.2762], ["V", "4e", 0.3143, 0.6648, 0.1992], ["O", "4e", 0.1102, 0.6564, 0.6143], ["O", "4e", 0.1829, 0.0021, 0.7554], ["O", "4e", 0.3413, 0.605, 0.0171], ["O", "4e", 0.3902, 0.2205, 0.1179]]}}, "values": {"volume_Å3_per_atom": 13.62, "density_g_per_cm3": 5.16, "formation_energy_eV_per_atom": -3.068, "band_gap_eV": 3.53, "least_direct_gap_eV": 3.63, "magnetic_order": "none"}, "measured": ["Measured at an unlisted temperature: a = 6.725 Å, b = 7.283 Å, c = 8.399 Å and β = 125.80° (Journal of Applied Crystallography, 2010; COD 2300278). The relaxed volume is 2.0% smaller. In the measured cell, the relaxed fractional coordinates put every atom within 0.02 Å of its measured place."], "notes_on_the_results": {"notes": ["Relaxed LaVO₄: space group P2_1/c, 24 atoms in the primitive cell, 13.62 Å³ per atom, 5.16 g/cm³", "Neighbours: La has 9 O at 2.48 to 2.87 Å [1 more O at 3.33 Å]. V has 4 O at 1.69 to 1.72 Å [VO₄ tetrahedron, angles 100 to 116°]. O1 has 1 V at 1.71 Å and 3 La (1 at 2.54, 1 at 2.65 and 1 at 2.87 Å). O2 has 1 V at 1.72 Å and 2 La at 2.48 and 2.50 Å. O3 has 1 V at 1.69 Å and 2 La at 2.49 and 2.64 Å. O4 has 1 V at 1.70 Å and 2 La at 2.48 and 2.50 Å. The shortest La–V distance is 3.30 Å.", "Formation energy: −3.068 eV per atom, from double hcp La (space group P6_3/mmc), bcc V (space group Im-3m) and O₂ molecules.", "Magnetism: no moments survive from a start with parallel spins.", "Band gap (PBEsol): 3.53 eV, indirect, from the zone-boundary point k = (0.5, 0, 0) to a point near k = (0.39, 0.38, 0.07). The least direct gap is 3.63 eV, at a point near k = (0.31, 0.16, 0.2). Here k is in the reciprocal axes of the conventional cell."]}, "run_times": {"this_calculation": ["The learned potential PET-OMat, first guess at the structure, which DFT may not use (24 atoms): 13 s on 4 vCPUs (AMD EPYC).", "PBEsol single point (24 atoms, 36 k-points, spin-polarised): 43 s on 4 vCPUs (Intel Xeon).", "PBEsol single point (24 atoms, 126 k-points): 9 s on 16 vCPUs (AMD EPYC).", "PBEsol relaxation (24 atoms, 36 k-points, 7 steps): 14 s on 16 vCPUs (AMD EPYC).", "PBEsol single point with band energies, 2 runs (24 atoms, 36 k-points): 14 s (bands at 45 k-points) and 28 s (bands at 77 k-points) on 16 vCPUs (AMD EPYC).", "PBEsol single point with band energies (24 atoms, 36 k-points, bands at 15 k-points): 11 s on 4 vCPUs (AMD EPYC).", "Together these used 22 vCPU-minutes."]}}